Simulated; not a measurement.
{"formula": "In6Ga7", "space_group": "R-3m", "property": "Bader charges", "method": {"name": "r²SCAN, with Bader's analysis of the density", "program": "our DFT code", "known_error": "In our tests on over 100 crystals, our DFT code's and VASP's mean charges of an element differed by 0.01 e in the median, and by about 0.3 e at most, in perchlorates, where our DFT code's match a calculation with all the electrons."}, "notes": ["Sites are numbered by element in the order of the structure's list, and are given only where an element's atoms differ by 0.05 e or more.", "A Bader charge is not an oxidation state: in a salt it's usually smaller, and in an alloy it also counts how the atoms share the space.", "Our own script averages the atoms' charges, and gives any maximum of the density on a bond between two like atoms of a non-metal or metalloid to those atoms.", "Electrons between the atoms, as in an electride, count as an atom's unless the density has a maximum there."], "structure": {"cell": {"a": 5.667, "c": 30.828}, "sites": [["In", "6c", 0, 0, 0.1653], ["In", "6c", 0, 0, 0.3431], ["In", "6c", 0, 0, 0.4501], ["Ga", "3a", 0, 0, 0], ["Ga", "18h", 0.1661, 0.8339, 0.7438]], "relaxed_in": "r²SCAN", "starting_structure": "a calculated one from the Alexandria database"}, "values": {"mean_charges_e": {"In": 0.14, "Ga": -0.12}, "charges_of_unlike_sites_e": {"In1": 0.11, "In2": 0.18, "In3": 0.12}, "mean_basin_volumes_Å3": {"In": 24.6, "Ga": 19.7}}, "ground_state": {"method": "r²SCAN", "program": "our DFT code", "energy_above_hull_meV_per_atom": 96, "magnetic_order": "none"}, "run_times": {"this_property": ["Our DFT code, r²SCAN single point with Bader charges (13 atoms, 392 k-points): 12 s on 16 vCPUs (AMD EPYC)."]}}